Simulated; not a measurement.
{"step": "Ti(CH3)Cl3* → Ti(CH2)Cl3* + H*", "covered_by": "C2H5*, 8 in the cell, or 5.7 a nm²", "face": "Al₃Ti(110)", "about": "Part of a network of reactions for the thermal atomic layer deposition of Al3Ti on itself. The slab was cut from the crystal at rev-vdW-DF2's lattice (a = 3.833, c = 8.610 Å), and is 8.1 Å thick, with its lowest 57% of atoms held and Al outermost. In rev-vdW-DF2 it had the lowest surface energy of 23 endings of 9 low-index faces that aren't polar, each in its smallest cell, at chemical potentials midway between those of the film's equilibria with its two neighbouring solids. In rev-vdW-DF2's tests of this slab with Cl, CO and an adatom, a finer k-mesh than the energies' moved an energy of adsorption by up to 0.03 eV (1.9%), a wider cell (where the site was the same) by 0.007 eV (0.5%), and more held layers by 0.07 eV (4.5%), where the percentages are of those energies' mean size.", "method": "Plane-wave PAW DFT in our DFT code. rev-vdW-DF2 made the structures and vibrations, from starts that learned potentials proposed, and r²SCAN+rVV10, optB88-vdW and RPBE are single points on those structures. optB88-vdW is close kin to rev-vdW-DF2, so their agreement shows little. RPBE has no dispersion, so it binds large fragments too weakly, to the slab and to each other. A star marks what is adsorbed. Energies are electronic, with no zero-point energy unless they say so. PET-MAD ran with D3 dispersion. The slab is Al66Ti18, with its lowest 48 atoms held, in a cell of 1.40 nm² by 30 Å, with a dipole correction. Its k-mesh is 2×2 shifted for structures and 3×3 shifted for energies, which are extrapolated from a Gaussian smearing of 0.2 eV. Each energy had a search for lower electronic states. rev-vdW-DF2's also tested for a magnet, and the other methods have spin only where it found one. In a bond or a structure the slab's atoms are marked (s) and the layer's (l), and z is from the slab's highest atom under the layer alone. Atoms count as bonded within 1.22 times the sum of their covalent radii plus 0.1 Å, and hollows of different stacking aren't told apart. Wavenumbers are with the slab held still, so by the reduced mass the stretch of a bond to one of its atoms is too low, by up to about half where that atom is much the lighter. The layer is held still too, so the stretch of a heavy atom's bond to one of its light atoms can be several times too low. The layer's copies are spectators, and whatever the equation names is added to them. Every structure has that same count, which stay whole on the slab but are arranged anew, and its energy is taken against the layer alone, as its own search arranged it, which needn't be the lowest way. What is added can squeeze the spectators into the rest of a small cell, which can cost more than on a wide face at this coverage. Only a metal atom that is added, bare or in a complex, may bond to spectators, and not if one of its ligands is their like. Any other bond to one counts as another species, and so as another step. Whether such a layer would form, or last at a process's temperature, isn't tested here. Each reactant and product is at its lowest found, in a cell of its own with the whole layer. But Ti(CH3)Cl3* was sought by landing the free molecule, so a lower form may lie behind a barrier. A path may pass through such a form, and the values still count from the given one.", "the_layer_alone_in_rev-vdW-DF2": {"copies_by_their_bonds": {"C to 1 Al": 8}}, "search": "The learned potential PET-MAD began 18 scans and 40 guesses with the bonds half made, tried tops in 128 further arrangements of the spectators, and refined the lowest. A further search put DFT's top on the clean face among the spectators. DFT tried only the lowest few paths, and a lower one may exist. Moves between sites, of the spectators too, are taken to be faster than the step.", "known_errors": ["Against 15 barriers of small molecules on Ru, Rh, Ir and NiAl, derived from measurements (three are those of functionals that match molecular beams, one of them RPBE), the mean absolute error was 0.41 eV (46% of the mean size) in rev-vdW-DF2, 0.50 (55%) in r²SCAN+rVV10, 0.35 (39%) in optB88-vdW and 0.16 (18%) in RPBE. On average rev-vdW-DF2 put the 7 from the gas 0.56 eV (77%) too low, the 5 splittings on the surface 0.29 eV (31%) too low and the 3 recombinations 0.28 eV (22%) too high. In rev-vdW-DF2, 29 differences between them of over 0.2 eV (0.87 on average) were 58% off, and 86% had the right sign. So rev-vdW-DF2 missed our pass mark (0.2 eV and 25%, with differences under 50% off and 85% right in sign). RPBE met it. Trends between faces are barely tested. No measured case had a halogen, a precursor or a large ligand, or was on Mo or a silicide.", "In all 26 whole reactions that were checked against tabulated enthalpies (of metal halides, carbonyls and RuO₄), all four methods put the way from the gaseous precursor to the film too far uphill, by a mean 1.6 to 1.9 eV a molecule (47% to 57% of the mean size). Their spread doesn't show this error, and how it's shared among the steps is unknown.", "That check is of clean faces. Among spectators only two values were checked, water's binding among O on Ru and CO's barrier to burning among O on Rh (with 0.44 of a layer, against the measured 0.5), and the mean absolute error was 0.18 eV (20% of the mean size) in rev-vdW-DF2, 0.33 (37%) in r²SCAN+rVV10, 0.18 (21%) in optB88-vdW and 0.27 (30%) in RPBE. These are too few for a pass.", "A lower arrangement may exist. A fragment that is no step's reactant has seldom had such a start.", "Of 161 random states and tops on covered faces, a search twice as long from another seed found one lower by over 0.1 eV for 29 (18%), by 1.12 eV at most, and only a higher one for 25. It found one for 1 of the 2 that had none.", "In 14 random cases with no spin in the narrower cells, VASP's r²SCAN+rVV10 gave the saddles' heights over their two ends within 0.008 eV of this program's on average (1.0% of their mean size), and 0.04 eV at worst."], "outcome": "The top is a saddle that was converged on DFT's forces, with a negative curvature along its mode. DFT relaxations from its two sides gave the structures before and after it. Those could stop at 0.05 eV/Å, so either may be a shelf and no true minimum.", "top_above_the_reactants_eV": {"covered": {"rev-vdW-DF2": 2.06, "r²SCAN+rVV10": 1.95, "optB88-vdW": 2.16, "RPBE": 3.39, "range": "1.44 eV, 60% of their mean size (0.21 eV without RPBE)"}, "clean": {"rev-vdW-DF2": 1.31, "r²SCAN+rVV10": 1.34, "optB88-vdW": 1.31, "RPBE": 1.33}}, "top_above_the_free_molecule_eV": {"covered": {"rev-vdW-DF2": 1.69, "r²SCAN+rVV10": 1.56, "optB88-vdW": 1.64, "RPBE": 3.61, "range": "2.05 eV, 96% of their mean size (0.13 eV without RPBE)", "signs": "agree"}, "clean": {"rev-vdW-DF2": -0.94, "r²SCAN+rVV10": -1.0, "optB88-vdW": -0.94, "RPBE": 0.41}}, "rates": {"about": "By transition-state theory, at kT/h over the highest in free energy of the top and the two sides, with no tunnelling, diffusion or count of equivalent paths. Where two fragments meet, a constant is per site, and is to be multiplied by both coverages. The adsorbate's atoms vibrate harmonically on a rigid slab, with imaginary modes and those under 50 cm⁻¹ raised to that, which understates the entropy of what is loosely bound. They leave out the layer's own vibrations and the entropy of its arrangements. The products apart have no energy here, so no rise to them is counted.", "°C": [200, 300, 400], "forward": {"rev-vdW-DF2_zero_point_change_to_the_top_eV": -0.19, "rev-vdW-DF2_prefactor_over_the_top_at_300_°C_per_s": "7.1e+11", "log10_rate_constant_per_s": {"rev-vdW-DF2": [-8.2, -4.6, -2.2], "r²SCAN+rVV10": [-6.9, -3.6, -1.3], "optB88-vdW": [-9.2, -5.5, -2.9], "RPBE": [-22.3, -16.3, -12.1], "range": [15.4, 12.7, 10.8], "range_without_RPBE": [2.3, 1.9, 1.6]}}, "from_the_gas": {"about": "Of an ideal gas that is trapped at every collision, and then either leaves or takes this step, on 15 sites a nm². It assumes a free way to where the path begins, which may be a ready hole in the layer, so the real chance may be orders of magnitude lower.", "collisions_per_site_and_s_at_10_Pa": [6200.0, 5600.0, 5200.0], "log10_chance_per_collision_if_the_way_in_is_free": {"rev-vdW-DF2": [-21.2, -18.2, -16.0], "r²SCAN+rVV10": [-19.7, -17.0, -15.0], "optB88-vdW": [-20.7, -17.7, -15.6], "RPBE": [-41.6, -35.0, -30.3], "range": [21.9, 18.0, 15.3], "range_without_RPBE": [1.5, 1.2, 1.0]}}}, "in_rev-vdW-DF2": {"apart": {"Ti(CH3)Cl3*": "it lies clear of the slab"}, "along_the_path": {"before": {"eV_against_the_top_on_the_structures_mesh": -1.39, "parting_C2–H4_Å": 1.1, "bonded": "no bond to the slab"}, "top": {"eV_against_the_top_on_the_structures_mesh": 0.0, "parting_C2–H4_Å": 1.67, "bonded": "C to 1 Al; H to 2 Al"}, "after": {"eV_against_the_top_on_the_structures_mesh": -1.16, "parting_C2–H4_Å": 2.83, "bonded": "C to 1 Al; H to 1 Al and 1 Ti"}}, "at_the_top": {"bonds_to_the_slab_Å": {"C2–Al(s)": [2.2], "H4–Al(s)": [1.8, 1.93]}, "own_bonds_Å": {"Ti1–C2": 2.0, "C2–H3": 1.11, "C2–H5": 1.11, "Ti1–Cl6": 2.2, "Ti1–Cl7": 2.22, "Ti1–Cl8": 2.22}, "bader_charge_e": "not given, as its basins were doubtful", "work_function_eV": {"the_layer_alone": 4.45, "with_it": 4.76}, "wavenumbers_cm-1": "1208i 29 43 52 72 79 85 113 118 164 214 254 364 371 451 468 560 616 666 772 1164 1259 2833 2952", "to_the_nearest_spectators_Å": ["H5–H(l) 2.22", "H3–H(l) 2.25", "Cl7–H(l) 2.70"], "structure_Å": "Ti1 0.00 0.00 3.96; C2 0.49 -0.05 2.02; H3 1.35 -0.74 2.16; H4 -0.56 -0.62 0.85; H5 0.82 1.01 2.04; Cl6 -0.40 -2.06 4.64; Cl7 -1.70 1.39 4.23; Cl8 1.77 0.85 5.01; Al(s) 0.80 0.03 -0.16; Al(s) -2.03 -0.15 -0.30; H(l) -0.20 2.99 1.97; H(l) 1.48 -2.99 2.11; H(l) -2.56 0.53 1.82"}}, "notes": ["Ti(CH3)Cl3* is bound differently on the clean face (Ti to 4 Al and 1 Ti; C to 1 Al; Cl to 1 Al (×3)), so the two faces' values are of unlike states.", "In RPBE the reactant lies above the free molecule at this structure, so barriers and rates from that state mean little there."], "notes_on_the_results": {"doubts": ["In rev-vdW-DF2 1 of 6 starts of Ti(CH3)Cl3* didn't stay as they were. The lowest of those moved an atom of the surface by 1.9 Å, 0.54 eV above the given state."]}, "run_times": ["a search for a fragment's layers with the learned potential PET-MAD (182 atoms): 11,547 s on 16 vCPUs (AMD EPYC).", "anneals by molecular dynamics, and relaxations with a learned potential, and not DFT (140 atoms): 46 s on one shared H100.", "relaxations with a learned potential, and not DFT (140 atoms): 2 s on one shared H100.", "rev-vdW-DF2 relaxation of a slab in our DFT code, 5 runs (140 atoms): 235 to 383 s each on 16 vCPUs (AMD EPYC, Intel Xeon).", "rev-vdW-DF2 single point on a slab in our DFT code, with a search for lower electronic states, 4 runs (140 to 148 atoms): 42 to 553 s each on 16 vCPUs (AMD EPYC, Intel Xeon).", "a search for a fragment's poses with the learned potential PET-MAD (92 atoms): 869 s on 16 vCPUs (Intel Xeon).", "a search for a step's saddles with the learned potential PET-MAD, 3 runs (92 to 148 atoms): 1,824 to 4,036 s each on 16 vCPUs (AMD EPYC, Intel Xeon).", "a search for a fragment's poses among spectators with the learned potential PET-MAD (148 atoms): 1,067 s on 16 vCPUs (AMD EPYC).", "rev-vdW-DF2 search for a saddle and its ends in our DFT code, with the learned potential PET-MAD choosing the steps, 3 runs (148 atoms): 952 to 2,380 s each on 16 vCPUs (Intel Xeon).", "r²SCAN+rVV10 single point on a slab in our DFT code, with a search for lower electronic states, 2 runs (140 to 148 atoms): 162 to 210 s each on 16 vCPUs (AMD EPYC, Intel Xeon).", "optB88-vdW single point on a slab in our DFT code, with a search for lower electronic states, 2 runs (140 to 148 atoms): 65 to 205 s each on 16 vCPUs (Intel Xeon).", "RPBE single point on a slab in our DFT code, with a search for lower electronic states, 2 runs (140 to 148 atoms): 79 to 80 s each on 16 vCPUs (Intel Xeon).", "rev-vdW-DF2 force constants of an adsorbate by finite differences in our DFT code, 2 runs (148 atoms): 685 to 762 s each on 16 vCPUs (Intel Xeon)."]}